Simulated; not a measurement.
{"formula": "MnVP2O7", "space_group": "C2", "property": "relaxed structure and formation energy", "method": {"name": "r²SCAN+U (U = 1.7 eV on Mn and 1 eV on V)", "program": "dft", "known_error": "On oxides and halides with a U in our tests, it missed measured formation enthalpies by 0.03 eV per atom and volumes by 1% on average. Its competing phases and elements may have used any of our builds. Put on one zero, their energies agreed within 0.13 meV per atom in nine of ten, but about one magnetic run in fifty ended in another state."}, "notes": ["A learned potential took the relaxation's first steps, and DFT finished it. No distortion of lower symmetry was looked for, except any that an order of spins or orbitals brings, so the crystal may be unstable against one.", "The hull is built from a list of measured and predicted phases of these elements, in the same method. Most of those were relaxed by a learned potential and then loosely by DFT, which in a few left the potential's cell as it was.", "The energies of the metals with a U, and of O₂, F₂ and Cl₂, each have a shift that is fitted to measured formation enthalpies.", "A label such as O1 counts that element's sites, in the structure's order.", "The formation energy is relative to Mn's fitted energy, V's fitted energy, black P (measured enthalpies usually start from red P or else from white P, which lies higher) and O₂'s fitted energy.", "Our list of phases has no other structure of this formula, so none was compared.", "In our tests on oxides, the gap in r²SCAN with a U missed measured ones by 0.5 eV on average, and was about as often too wide as too narrow.", "r²SCAN+U can choose the wrong magnetic order, or give one to a crystal that really has none."], "caution": "Some of these results are doubtful; see the notes after them.", "values": {"formation_energy_eV_per_atom": -2.463, "energy_above_hull_meV_per_atom": 8, "band_gap_eV": 2.55, "gap_is_direct": false, "least_direct_gap_eV": 2.68, "density_g_per_cm3": 3.72, "volume_Å3_per_atom": 11.35, "magnetic_order": "ferrimagnetic", "kind_of_order_is_decided_in_this_method": false, "net_moment_μB_per_formula_unit": 2.0, "dimensions_of_bonding": 3, "is_polar": true, "nearest_neighbours_Å": {"P–O": 1.51, "V–O": 2.12, "Mn–O": 2.15}, "neighbours": {"Mn": "6 O (4 at 2.15 and 2 at 2.40 Å)", "V": "6 O (2 at 2.12, 2 at 2.14 and 2 at 2.19 Å) [VO₆ octahedron, angles 79 to 111°]", "P": "4 O at 1.51 to 1.58 Å", "O1": "2 P at 1.58 Å (162° apart)", "O2, O3 and O4": "1 P at 1.51 to 1.53 Å, 1 V at 2.12 to 2.19 Å and 1 Mn at 2.15 to 2.40 Å"}, "shortest_distances_of_other_pairs_Å": {"Mn–V": 3.2}, "lowest_mixture_of_other_formulas": [{"formula": "Mn2P2O7", "space_group": "C2/m", "share_of_atoms": 0.5, "formation_energy_eV_per_atom": -2.459}, {"formula": "VPO4", "space_group": "Cmcm", "share_of_atoms": 0.364, "formation_energy_eV_per_atom": -2.574, "structure_is_from": "the Materials Project"}, {"formula": "V2O(PO4)", "space_group": "I4_1/amd", "share_of_atoms": 0.121, "formation_energy_eV_per_atom": -2.524, "structure_is_from": "the Materials Project"}, {"formula": "P", "share_of_atoms": 0.015}], "energy_above_that_mixture_meV_per_atom": 8}, "structure": {"cell": {"a": 6.604, "b": 8.52, "c": 4.541, "beta": 102.13}, "sites": [["Mn", "2a", 0, 0, 0], ["V", "2a", 0, 0.6241, 0], ["P", "4c", 0.2158, 0.3021, 0.4094], ["O", "2b", 0, 0.2725, 0.5], ["O", "4c", 0.1293, 0.8094, 0.2908], ["O", "4c", 0.2122, 0.4533, 0.2332], ["O", "4c", 0.2392, 0.1567, 0.2213]], "relaxed_in": "r²SCAN+U (U = 1.7 eV on Mn and 1 eV on V)", "before_relaxation": {"source": "a calculated one from the Open Quantum Materials Database", "space_group": "C2", "cell": {"a": 6.59, "b": 8.486, "c": 4.51, "beta": 102.24}, "sites": [["Mn", "2a", 0, 0, 0], ["V", "2a", 0, 0.6196, 0], ["P", "4c", 0.216, 0.298, 0.4107], ["O", "2b", 0, 0.2617, 0.5], ["O", "4c", 0.1294, 0.8091, 0.2854], ["O", "4c", 0.2108, 0.4499, 0.232], ["O", "4c", 0.2418, 0.1507, 0.2245]]}}, "notes_on_the_results": {"notes": ["Through its 6 O, Mn shares edges with 3 V, and corners with 6 P. Through its 6 O, V shares edges with 3 Mn, and corners with 6 P. Through its 4 O, P shares corners with 3 Mn, 3 V and 1 P (P–O–P 162°).", "The magnetic order is undecided, since the lowest states are too close to rank with confidence.", "The gap depends on the order: in r²SCAN+U and on the same k-points, another state, with opposed spins and no net moment, has a gap that is 0.16 eV wider.", "Occupations of the d shells' natural orbitals, out of 1 for each spin, with U = 1.7 eV on Mn and 1 eV on V: Mn, majority 1.00 × 3, 0.99 × 2 and minority 0.08, 0.06, 0.03 × 2, 0.02; V, majority 0.99 × 3, 0.13, 0.12 and minority 0.11, 0.10, 0.03 × 3.", "The band gap runs from the top of the valence bands at a point near k = (0.18, 0, −0.12) in the minority spin to the bottom of the conduction bands at Γ in the other. At their nearest, the two edges' k-points lie 0.21 Å⁻¹ apart. The least direct gap within one spin lies at Γ. Here k is in the reciprocal axes of the conventional cell."]}, "run_times": {"relaxation_and_ground_state": ["The learned potential PET-OMat, first guess at the structure, which DFT may not use (11 atoms): 7 s on 4 vCPUs (AMD EPYC).", "r²SCAN+U single point, 12 runs (spin-polarised): from 12 s (11 atoms, 80 k-points, light settings) to 26 s (11 atoms, 80 k-points) on 4 vCPUs (AMD EPYC), summing to 3.6 min.", "r²SCAN+U single point, 8 runs (spin-polarised): from 8 s (22 atoms, 40 k-points, light settings) to 18 s (22 atoms, 180 k-points) on 16 vCPUs (AMD EPYC), summing to 1.8 min.", "r²SCAN+U relaxation, 3 runs (spin-polarised, 6 steps): from 12 s (11 atoms, 80 k-points) to 18 s (22 atoms, 45 k-points) on 16 vCPUs (AMD EPYC), summing to 45 s.", "r²SCAN+U single point with band energies, 2 runs (11 atoms, 360 k-points, spin-polarised): 18 s (bands at 16 k-points) and 27 s (bands at 146 k-points) on 16 vCPUs (AMD EPYC).", "Together these used 67 vCPU-minutes."]}}